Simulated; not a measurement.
{"formula": "Mg14SnSb", "space_group": "P-6m2", "property": "optical response and colour of a metal", "method": {"name": "r²SCAN", "program": "dft", "known_error": "In our tests on 21 metals, its reflectance near 633 nm missed the measured one by 4 percentage points in the median, but by 19 to 28 in copper, TiN and AuAl₂, and in an earlier test by 38 in VN."}, "notes": ["The spectrum is that of independent particles, without local fields or spin–orbit coupling. The free electrons' damping isn't calculated, but taken as 0.1 eV. The transitions between bands are smeared by 0.1 eV, and their lifetimes, which would smooth peaks and dips, are left out.", "A reflectance is a flat surface's at normal incidence, and the colour is that of its mirror reflection in daylight. They and ε are means over polarisations. The film is free-standing and has that mean ε, and the sunlight is AM1.5G. The sphere is far smaller than the wavelength, and a value for a range is a mean over photon energy.", "The lowest plasmon is taken as the first energy at which ε₁ rises through zero with an ε₂ under 2, or under 5 if that zero is sharp. The strongest peak of energy loss can lie far higher. Over 8 eV ε₁ often grazes zero, so the plasmon can be many eV wide, and another zero could have counted. Its energy hasn't been tested against measurement."], "caution": "The crystal's structure or ground state is in some doubt; see the notes after the results.", "values": {"unscreened_plasma_energy_of_free_electrons_eV": 4.92, "least_unscreened_plasma_energy_over_polarisations_eV": 4.51, "polarisation_of_plasmon_and_onset": "along c", "lowest_plasmon_eV": 11.8, "interband_onset_eV": null, "reflectance_percent": {"450 nm": 83, "550 nm": 85, "633 nm": 83, "650 nm": 83}, "permittivity_at_633_nm": {"ε1": -32, "ε2": 23}, "interband_ε2": {"0.5 eV": 105, "0.75 eV": 103, "1 eV": 85, "1.25 eV": 56, "1.5 eV": 46, "2 eV": 21, "3 eV": 5.8, "5 eV": 1.1}, "plasmonic_quality_−ε1/ε2_at_633_nm": 1.4, "colour_CIELAB": {"L*": 94, "a*": -1, "b*": 0, "C*": 1}, "sunlight_absorbed_by_an_opaque_piece_percent": 18, "daylight_through_a_10_nm_film_percent": 16, "width_of_hyperbolic_range_eV": 0.0, "absorption_of_a_small_sphere_in_water_um2_per_um3": {"400 to 700 nm": 6.7, "700 to 1350 nm": 1.8}, "mean_interband_ε2_from_800_to_2500_nm": 78}, "structure": {"cell": {"a": 6.335, "c": 10.385}, "sites": [["Mg", "2g", 0, 0, 0.2501], ["Mg", "3j", 0.8338, 0.1662, 0], ["Mg", "3k", 0.8341, 0.1659, 0.5], ["Mg", "6n", 0.5019, 0.4981, 0.249], ["Sn", "1c", "1/3", "2/3", 0], ["Sb", "1d", "1/3", "2/3", 0.5]], "relaxed_in": "r²SCAN", "starting_structure": "a calculated one from the Alexandria database"}, "ground_state": {"method": "r²SCAN", "program": "dft", "energy_above_hull_meV_per_atom": 74, "magnetic_order": "none"}, "notes_on_the_results": {"notes": ["The free electrons' plasma energy is 4.92 eV (4.5 across c and 5.6 along c). The plasmon is given for light polarised along c, where the crystal conducts best. With the transitions between bands, the lowest plasmon lies at 11.80 eV, where that polarisation's ε₁ rises through zero and ε₂, with the free electrons' part, is 0.11.", "For light polarised along c, the ε₂ of the transitions between bands is already over 1 at 0.3 eV, the lowest energy that is looked at, so no onset is given. A clear window, in which it stays under 1 just above the plasmon, is looked for only where the plasmon lies under 5 eV.", "At 633 nm, depending on the polarisation, it reflects 82% across c and 86% along c, a contrast of 4 points.", "The absorption of a small sphere of it in water has no strong, clear peak between 0.5 and 5 eV, but rises to 188 μm² per μm³ by 5 eV. The sphere's plasmon needs ε₁ near −3.5 and a small ε₂.", "From 0.64 eV to 0.79 eV, ε₁ is negative for one polarisation and positive for another. But to count as hyperbolic it has to be larger in size than ε₂ in both, and no such range is 0.05 eV wide. Within that stretch it comes nearest at 0.72 eV, where ε is 9.3 + 103i across c and −78 + 113i along c.", "The remaining notes are on the crystal's structure and ground state.", "Learned potentials relaxed some other structures of this formula and put them higher, and DFT didn't calculate them, so one may still be lower."]}, "run_times": {"this_property": ["r²SCAN single point with independent-particle optics (16 atoms, 245 k-points, 191 bands, k·p interpolation between the k-points): 2.4 min on 4 vCPUs (AMD EPYC)."]}}